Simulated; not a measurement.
{"step": "CH2OH* → CHOH* + H*", "face": "HfSi(210)", "about": "Part of a network of reactions for the thermal atomic layer deposition of HfSi on itself. The slab was cut from the crystal at rev-vdW-DF2's lattice (a = 6.878, b = 3.778, c = 5.234 Å), and is 6.0 Å thick, with its lowest 42% of atoms held and Si outermost. In rev-vdW-DF2 it had the lowest surface energy of 39 endings of 9 low-index faces that aren't polar, each in its smallest cell, at chemical potentials midway between those of the film's equilibria with its two neighbouring solids. In rev-vdW-DF2's tests of this slab with Cl, CO and an adatom, a finer k-mesh than the energies' moved an energy of adsorption by up to 0.004 eV (0.2%), a wider cell (where the site was the same) by 0.009 eV (0.5%), and more held layers by 0.07 eV (4.1%), where the percentages are of those energies' mean size.", "method": "Plane-wave PAW DFT in our DFT code. rev-vdW-DF2 made the structures and vibrations, from starts that learned potentials proposed, and r²SCAN+rVV10, optB88-vdW and RPBE are single points on those structures. optB88-vdW is close kin to rev-vdW-DF2, so their agreement shows little, and RPBE has no dispersion, so it binds large fragments too weakly. A star marks what is adsorbed. Each fragment is alone in its cell on a clean face, where a film that grows is crowded and rough. Energies are electronic, with no zero-point energy unless they say so. The slab is Hf24Si24, with its lowest 20 atoms held, in a cell of 1.07 nm² by 22.5 Å, with a dipole correction. Its k-mesh is 2×2 shifted for structures and 3×3 for energies, which are extrapolated from a Gaussian smearing of 0.2 eV. Each energy had a search for lower electronic states. rev-vdW-DF2's also tested for a magnet, and the other methods have spin only where it found one. Wavenumbers are with the slab held still, so by the reduced mass the stretch of a bond to one of its atoms is too low, by up to about half where that atom is much the lighter. Reactants and products are each at their lowest found, and apart, from runs that aren't among those timed here. Atoms count as bonded within 1.22 times the sum of their covalent radii plus 0.1 Å, and hollows of different stacking aren't told apart.", "search": "The learned potential PET-MAD began 18 scans and 40 guesses with the bonds half made, and refined the lowest, which it also tried at 24 other places. Another learned potential climbed from 32 copies of the lowest tops. DFT tried 2 of the lowest paths, and a lower one may exist. Moves between sites and conformers are taken to be faster than the step. One calculator jumped between all these structures, which is the likely cause of any warning on its trajectory's energy.", "known_errors": ["Against 15 barriers of small molecules on Ru, Rh, Ir and NiAl, derived from measurements (three are those of functionals that match molecular beams, one of them RPBE), the mean absolute error was 0.41 eV (46% of the mean size) in rev-vdW-DF2, 0.50 (55%) in r²SCAN+rVV10, 0.35 (39%) in optB88-vdW and 0.16 (18%) in RPBE. On average rev-vdW-DF2 put the 7 from the gas 0.56 eV (77%) too low, the 5 splittings on the surface 0.29 eV (31%) too low and the 3 recombinations 0.28 eV (22%) too high. In rev-vdW-DF2, 29 differences between them of over 0.2 eV (0.87 on average) were 58% off, and 86% had the right sign. So rev-vdW-DF2 missed our pass mark (0.2 eV and 25%, with differences under 50% off and 85% right in sign). RPBE met it. Trends between faces are barely tested. No measured case had a halogen, a precursor or a large ligand, or was on Mo or a silicide.", "A random 162 steps were searched again on PET-MAD alone, about three times as hard and from another seed. In rev-vdW-DF2 its top was over 0.1 eV lower (about 14% of a typical barrier) in 24, and that much higher in 11. Only 10 of the lower ones were converged saddles that lead to the products, and those were at most 0.5 eV lower.", "As a test of the program alone, VASP made r²SCAN+rVV10 single points on the same structures for 1099 steps of smaller fragments without spin. Its barriers differed from our DFT code's by a mean 0.004 eV (0.6% of their mean size), and by at most 0.03."], "outcome": "The top is a saddle that was converged on DFT's forces, with a negative curvature along its mode. DFT relaxations from its two sides gave the structures before and after it. Those could stop at 0.05 eV/Å, so either may be a shelf and no true minimum.", "top_above_the_reactants_eV": {"rev-vdW-DF2": 0.8, "r²SCAN+rVV10": 0.87, "optB88-vdW": 0.87, "RPBE": 1.01, "range": "0.21 eV, 24% of their mean size (0.07 eV without RPBE)"}, "reaction_energy_eV": {"rev-vdW-DF2": -0.05, "r²SCAN+rVV10": -0.05, "optB88-vdW": 0.0, "RPBE": 0.21, "range": "0.26 eV, of values near zero (0.05 eV without RPBE)", "signs": "differ, but only by RPBE's"}, "rates": {"about": "By transition-state theory, at kT/h over the highest in free energy of the top and the two sides, with no tunnelling, diffusion or count of equivalent paths. Where two fragments meet, a constant is per site, and is to be multiplied by both coverages. The adsorbate's atoms vibrate harmonically on a rigid slab, with imaginary modes and those under 50 cm⁻¹ raised to that, which understates the entropy of what is loosely bound.", "°C": [200, 300, 400], "forward": {"rev-vdW-DF2_zero_point_change_to_the_top_eV": -0.19, "rev-vdW-DF2_prefactor_over_the_top_at_300_°C_per_s": "4.4e+12", "log10_rate_constant_per_s": {"rev-vdW-DF2": [6.1, 7.3, 8.2], "r²SCAN+rVV10": [5.3, 6.7, 7.6], "optB88-vdW": [5.4, 6.7, 7.6], "RPBE": [3.8, 5.4, 6.6], "range": [2.3, 1.9, 1.6], "range_without_RPBE": [0.8, 0.6, 0.6]}}, "backward": {"rev-vdW-DF2_zero_point_change_to_the_top_eV": -0.03, "rev-vdW-DF2_prefactor_over_the_top_at_300_°C_per_s": "1.1e+13", "log10_rate_constant_per_s": {"rev-vdW-DF2": [4.2, 5.8, 6.9], "r²SCAN+rVV10": [3.5, 5.2, 6.4], "optB88-vdW": [4.1, 5.7, 6.8], "RPBE": [4.7, 6.2, 7.3], "range": [1.2, 1.0, 0.9], "range_without_RPBE": [0.7, 0.6, 0.5]}}}, "in_rev-vdW-DF2": {"apart": {"CH2OH*": "C to 1 Si; O to 1 Hf", "CHOH*": "C to 2 Hf and 1 Si; O to 1 Hf", "H*": "H to 2 Hf"}, "along_the_path": {"before": {"eV_against_the_top_on_the_structures_mesh": -0.77, "parting_C1–H3_Å": 1.13, "bonded": "C to 1 Hf and 1 Si; H to 1 Hf; O to 1 Hf"}, "top": {"eV_against_the_top_on_the_structures_mesh": 0.0, "parting_C1–H3_Å": 1.69, "bonded": "C to 2 Hf and 1 Si; H to 1 Hf; O to 1 Hf"}, "after": {"eV_against_the_top_on_the_structures_mesh": -0.79, "parting_C1–H3_Å": 2.85, "bonded": "C to 2 Hf and 1 Si; H to 2 Hf; O to 1 Hf"}}, "at_the_top": {"bonds_to_the_slab_Å": {"C1–Si(s)": [2.05], "C1–Hf(s)": [2.34, 2.77], "H3–Hf(s)": [1.93], "O4–Hf(s)": [2.23]}, "own_bonds_Å": {"C1–H2": 1.1, "C1–O4": 1.5, "O4–H5": 0.98}, "bader_charge_e": -1.13, "bader_charges_e": {"C1": -0.43, "H2": 0.06, "H3": -0.23, "O4": -1.09, "H5": 0.57}, "work_function_eV": {"clean": 4.4, "with_it": 4.06}, "d_band_centre_of_the_bonded_atoms_when_clean_eV": 1.42, "largest_move_of_a_slab_atom_Å": 0.17, "wavenumbers_cm-1": "1017i 150 191 319 353 462 523 638 759 854 1130 1204 1505 2982 3491", "structure_Å": "C1 0.00 0.00 1.13; H2 0.63 0.18 2.01; H3 0.27 -1.66 0.94; O4 -1.40 -0.16 1.63; H5 -1.54 -1.10 1.87; Hf(s) 0.75 -1.04 -0.83; Hf(s) -2.31 0.34 -0.35; Si(s) 0.07 1.71 0.01"}}, "run_times": ["a search for a fragment's poses with the learned potential PET-MAD (53 atoms): 195 s on 16 vCPUs (Intel Xeon).", "a search for a step's saddles with the learned potential PET-MAD (53 atoms): 935 s on 16 vCPUs (AMD EPYC).", "rev-vdW-DF2 search for a saddle and its ends in our DFT code, with the learned potential PET-MAD choosing the steps (53 atoms): 570 s on 16 vCPUs (AMD EPYC).", "rev-vdW-DF2 relaxation of a slab in our DFT code (48 atoms): 69 s on 16 vCPUs (Intel Xeon).", "rev-vdW-DF2 single point on a slab in our DFT code, with a search for lower electronic states, 3 runs (48 to 53 atoms): 25 to 608 s each on 16 vCPUs (Intel Xeon).", "r²SCAN+rVV10 single point on a slab in our DFT code, with a search for lower electronic states, 2 runs (48 to 53 atoms): 90 to 107 s each on 16 vCPUs (AMD EPYC).", "optB88-vdW single point on a slab in our DFT code, with a search for lower electronic states, 2 runs (48 to 53 atoms): 50 to 52 s each on 16 vCPUs (AMD EPYC, Intel Xeon).", "RPBE single point on a slab in our DFT code, with a search for lower electronic states, 2 runs (48 to 53 atoms): 24 to 33 s each on 16 vCPUs (AMD EPYC).", "searches for saddles and their ends with a learned potential, and not DFT (53 atoms): 9 s on one shared H100.", "rev-vdW-DF2 force constants of an adsorbate by finite differences in our DFT code (53 atoms): 430 s on 16 vCPUs (AMD EPYC)."]}